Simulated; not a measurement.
{"material": "amorphous SiO₂/largely crystalline HfO₂ with an oxide layer of 75% Ba and 25% Dy", "family": "dipole layers between amorphous silica and largely crystalline hafnia", "design": {"dopant": "Ba", "codopant": "Dy", "share": 25}, "added_cations_1e14_per_cm2": {"Ba": 5.44, "Dy": 1.81}, "method": "Learned potentials made this structure. NEP89 quenched the two films, and PET-MAD relaxed them, and then, with every mass set to 25 u, melted the middle of the stack at 5000 K, held it at 3200 K for 4.5 ps, cooled it to 1400 K in 9 ps and then to 100 K, and relaxed it. r²SCAN in our DFT code at 500 eV (PAW, Γ point, dipole correction) then relaxed it for up to 12 steps, towards 0.12 eV/Å. Atoms tagged 0 stayed where the potentials put them, and those tagged 2 moved as one body. The undoped stacks' and crystalline oxides' values were calculated beforehand in our DFT code, with the same PAW files. A threshold shift is the vacuum step of a blank, which is the same stack with a layer of HfO₂, less this stack's. The learned potential is poor for open 4f shells, so it melted Y in place of Dy, and only the DFT relaxation tells the two apart. There Dy is trivalent, with its 4f electrons held in the core, so their levels are left out of the gap.", "check_against_measurements": "This method missed its check: for six elements, differences between mean shifts were 0.32 V off, where 0.25 was allowed and predicting no change gives 0.44. That supports a large change's direction, and not its size. The other quantities are unchecked. No measured shift was compared for Ba. Measured with Dy alone, in other stacks: about −0.25 V from a 1 nm cap, of which an unknown share reached the interface (Van Elshocht et al., Journal of Vacuum Science and Technology B 27, 209, 2009).", "limits": "There is no silicon channel, gate metal or fixed charge, and the layer was put at the interface by hand. The potentials have no explicit long-range electrostatics. PET-MAD's energies favour large dipoles more than r²SCAN's do, so it probably exaggerates differences between layers. The slab's free faces can set its gap. The melt's height is fixed by an assumed volume for each oxide, which the added thickness mostly repeats.", "note": "This is one small glass. Its step scatters from glass to glass by 0.6 to 1.2 V, depending on the layer, so only the mean of many is a prediction. A state's shares are as our DFT code divides it among the atoms, and another division would give other shares.", "caution": "Some of these results are doubtful; see the notes after them.", "zero_of_the_shifts": "The blank only adds HfO₂ to HfO₂, which should shift nothing, yet its vacuum step lies 0.26 ± 0.05 V from that of the stack with no layer, for an unknown cause. So the zero of these shifts is unsure by about that much, and those from the blank were mostly more negative than the measured ones.", "threshold_shift_of_all_cells_V": {"mean": -1.202, "standard_error": 0.08, "cells": 128, "mean_from_the_stack_with_no_layer": -0.937}, "r2SCAN": {"vacuum_step_hafnia_less_silica_eV": 0.096, "slab_gap_eV": 3.986, "highest_filled_state_shares": {"O": 0.95, "Si": 0.0, "Hf": 0.04, "Ba": 0.0, "Dy": 0.0}, "lowest_empty_state_shares": {"O": 0.7, "Si": 0.26, "Hf": 0.0, "Ba": 0.03, "Dy": 0.01}, "threshold_shift_V": -1.557, "largest_force_left_eV_per_angstrom": 0.1, "dopants": {"Ba": {"effective_coordination_number": 5.29, "oxygen_bond_angstrom": 2.704, "share_of_its_oxygens_on_Si": 0.41, "share_of_its_oxygens_on_Hf": 0.69}, "Dy": {"effective_coordination_number": 4.79, "oxygen_bond_angstrom": 2.255, "share_of_its_oxygens_on_Si": 0.67, "share_of_its_oxygens_on_Hf": 0.44}}, "Si_O_Si_bridges": 42, "oxygens_on_one_Si": 12, "O_O_bonds": 0}, "structure_from_the_learned_potentials": {"cell_angstrom": [10.5, 10.5, 30.0], "elements": "O Si O O O O O O O O O O O Si Si Si O O Si Si O O O O Si Si O Si Si O Si O Si O O O O Si O Si Si O O O Si O O O O O Si O O O O O O O Si O Si O Si O O Si Si Si Si O O O Hf O O Hf Hf O O O O O O O O O O O O Hf O O O Hf O Hf O O O O O O Hf O Hf O O Hf Hf Hf O O Hf O O O Hf Hf O O O O Hf O Hf Hf O Hf O Hf O Hf O O Hf Hf O O O Hf O O O Hf Ba Ba O Ba O Ba Ba O O O O Ba Dy O O O Dy", "tags": "01100111000100001100110111110001100100111000001010010110000111100011001111121122222111212221111211212221112211212222112211212122112221122211121211111111111111111", "positions_angstrom": [[9.02, 7.674, 6.262], [8.016, 8.036, 12.467], [1.941, 2.511, 16.49], [6.569, 7.898, 8.872], [5.704, 0.952, 7.914], [5.177, 9.74, 13.434], [2.858, 7.271, 11.006], [2.708, 1.809, 9.704], [7.184, 9.766, 6.324], [5.627, 4.313, 5.696], [6.888, 3.154, 7.58], [0.803, 2.614, 11.109], [9.786, 10.264, 6.222], [10.114, 6.482, 6.6], [3.222, 9.884, 6.542], [6.782, 3.162, 5.952], [2.336, 0.088, 15.528], [1.231, 2.006, 13.99], [4.653, 4.762, 6.962], [9.652, 3.538, 6.236], [5.496, 6.055, 10.485], [9.633, 2.561, 15.524], [3.261, 10.345, 8.094], [6.075, 2.364, 9.962], [1.503, 8.347, 11.175], [1.946, 6.3, 9.98], [0.591, 7.134, 10.492], [0.028, 3.05, 14.232], [9.175, 4.836, 8.858], [6.327, 1.685, 5.462], [5.993, 0.391, 6.39], [7.046, 10.327, 10.11], [6.571, 0.005, 13.535], [0.166, 2.249, 6.095], [3.303, 5.57, 6.537], [9.574, 3.278, 12.894], [5.41, 5.811, 7.927], [2.508, 6.942, 6.954], [6.489, 1.233, 12.262], [5.925, 5.828, 12.064], [7.736, 8.916, 9.566], [2.224, 7.022, 8.547], [3.272, 8.268, 6.462], [9.987, 6.098, 8.192], [8.67, 9.215, 6.752], [1.891, 0.118, 5.921], [8.403, 8.219, 10.855], [4.352, 3.371, 7.798], [4.641, 5.547, 13.052], [10.084, 5.055, 5.79], [0.534, 0.724, 6.624], [9.623, 4.362, 10.336], [1.067, 7.062, 6.242], [1.944, 9.698, 10.263], [8.965, 7.109, 13.348], [8.748, 9.251, 8.374], [8.274, 3.358, 5.38], [9.363, 3.619, 7.82], [5.638, 2.512, 8.387], [6.93, 4.632, 12.345], [7.132, 1.36, 10.751], [1.267, 8.761, 12.648], [9.761, 3.054, 11.285], [4.597, 10.316, 5.822], [0.81, 0.624, 8.254], [6.348, 6.304, 9.127], [2.308, 3.107, 10.694], [2.412, 1.641, 15.108], [2.168, 0.381, 9.144], [7.698, 5.417, 9.122], [6.759, 0.77, 14.899], [2.096, 4.681, 10.03], [1.976, 1.083, 20.684], [9.064, 5.327, 16.468], [5.754, 9.767, 18.865], [1.957, 0.87, 24.187], [1.951, 4.531, 20.345], [1.719, 7.805, 18.051], [3.706, 7.269, 24.618], [3.706, 10.076, 24.559], [7.205, 10.078, 24.567], [7.208, 2.02, 24.617], [3.707, 4.827, 24.564], [9.354, 3.104, 18.35], [0.149, 3.656, 20.962], [3.657, 5.062, 19.182], [8.947, 4.874, 22.611], [3.685, 3.725, 21.129], [8.956, 7.595, 22.803], [8.956, 0.873, 24.189], [5.455, 10.122, 22.605], [7.576, 1.104, 19.946], [1.176, 6.314, 20.291], [5.423, 1.088, 19.511], [6.204, 4.072, 14.878], [1.957, 6.121, 24.191], [0.04, 8.708, 20.978], [4.406, 1.368, 17.721], [8.946, 10.122, 22.605], [1.907, 10.165, 19.408], [7.204, 4.829, 24.572], [5.456, 4.873, 22.61], [5.458, 0.872, 24.191], [2.091, 2.611, 19.353], [5.447, 4.534, 20.403], [3.653, 8.317, 20.879], [3.706, 2.017, 24.617], [0.207, 3.458, 23.091], [10.458, 4.047, 16.852], [3.04, 6.346, 17.608], [1.954, 4.869, 22.609], [9.233, 9.278, 18.607], [3.708, 8.707, 23.088], [1.957, 2.343, 22.799], [5.457, 7.594, 22.806], [1.954, 10.118, 22.604], [4.892, 5.687, 15.1], [1.773, 8.217, 20.006], [0.204, 10.077, 24.557], [0.208, 7.269, 24.617], [6.266, 6.262, 19.978], [3.843, 2.19, 14.618], [0.207, 8.706, 23.087], [4.128, 4.632, 16.681], [7.207, 3.463, 23.094], [8.839, 9.924, 20.323], [7.208, 7.271, 24.619], [3.707, 3.458, 23.091], [7.33, 3.692, 20.928], [8.991, 2.608, 20.225], [0.208, 2.018, 24.616], [8.955, 6.123, 24.194], [5.459, 2.345, 22.805], [7.305, 8.647, 20.919], [5.429, 8.11, 19.914], [5.458, 6.122, 24.195], [8.957, 2.346, 22.803], [0.206, 4.827, 24.562], [3.94, 0.979, 20.746], [3.428, 3.131, 17.829], [4.512, 7.51, 18.239], [1.957, 7.592, 22.801], [1.498, 4.841, 17.887], [7.206, 8.712, 23.091], [4.624, 9.536, 16.223], [4.652, 9.085, 11.172], [8.638, 1.948, 10.788], [7.099, 2.476, 16.656], [6.45, 6.748, 15.273], [0.471, 0.143, 17.354], [8.954, 6.38, 20.308], [3.321, 6.918, 15.658], [3.464, 3.189, 11.759], [0.5, 4.523, 14.759], [7.813, 9.548, 13.032], [0.932, 7.24, 14.524], [5.132, 3.038, 13.143], [6.519, 7.339, 12.372], [5.518, 3.131, 18.976], [10.255, 1.026, 20.455], [8.017, 5.43, 14.548]]}, "structure_after_r2SCAN": {"cell_angstrom": [10.5, 10.5, 30.0], "elements": "O Si O O O O O O O O O O O Si Si Si O O Si Si O O O O Si Si O Si Si O Si O Si O O O O Si O Si Si O O O Si O O O O O Si O O O O O O O Si O Si O Si O O Si Si Si Si O O O Hf O O Hf Hf O O O O O O O O O O O O Hf O O O Hf O Hf O O O O O O Hf O Hf O O Hf Hf Hf O O Hf O O O Hf Hf O O O O Hf O Hf Hf O Hf O Hf O Hf O O Hf Hf O O O Hf O O O Hf Ba Ba O Ba O Ba Ba O O O O Ba Dy O O O Dy", "tags": "01100111000100001100110111110001100100111000001010010110000111100011001111121122222111212221111211212221112211212222112211212122112221122211121211111111111111111", "positions_angstrom": [[9.02, 7.674, 6.262], [7.923, 8.197, 12.45], [1.815, 2.925, 16.398], [6.569, 7.898, 8.872], [5.704, 0.952, 7.914], [5.124, 9.958, 13.477], [2.859, 7.331, 11.001], [2.711, 1.808, 9.704], [7.184, 9.766, 6.324], [5.627, 4.313, 5.696], [6.888, 3.154, 7.58], [0.806, 2.628, 11.096], [9.786, 10.264, 6.222], [10.114, 6.482, 6.6], [3.222, 9.884, 6.542], [6.782, 3.162, 5.952], [2.11, 0.456, 15.464], [1.171, 2.436, 13.936], [4.653, 4.762, 6.962], [9.652, 3.538, 6.236], [5.476, 6.051, 10.458], [9.498, 2.888, 15.484], [3.261, 10.345, 8.094], [6.078, 2.406, 9.947], [1.473, 8.354, 11.181], [1.965, 6.323, 9.997], [0.59, 7.13, 10.491], [-0.108, 3.376, 14.192], [9.175, 4.836, 8.858], [6.327, 1.685, 5.462], [5.993, 0.391, 6.39], [7.02, 10.375, 10.088], [6.531, 0.204, 13.533], [0.166, 2.249, 6.095], [3.303, 5.57, 6.537], [9.485, 3.397, 12.822], [5.41, 5.811, 7.927], [2.508, 6.942, 6.954], [6.462, 1.36, 12.226], [5.876, 5.975, 12.044], [7.705, 8.951, 9.556], [2.224, 7.022, 8.547], [3.272, 8.268, 6.462], [9.987, 6.098, 8.192], [8.67, 9.215, 6.752], [1.891, 0.118, 5.921], [8.396, 8.32, 10.863], [4.352, 3.371, 7.798], [4.568, 5.682, 12.979], [10.084, 5.055, 5.79], [0.534, 0.724, 6.624], [9.649, 4.382, 10.315], [1.067, 7.062, 6.242], [1.91, 9.706, 10.25], [8.85, 7.298, 13.366], [8.748, 9.251, 8.374], [8.274, 3.358, 5.38], [9.363, 3.619, 7.82], [5.638, 2.512, 8.387], [6.929, 4.844, 12.404], [7.133, 1.406, 10.732], [1.202, 8.815, 12.632], [9.765, 3.078, 11.261], [4.597, 10.316, 5.822], [0.81, 0.624, 8.254], [6.348, 6.304, 9.127], [2.319, 3.12, 10.701], [2.297, 2.004, 15.072], [2.168, 0.381, 9.144], [7.698, 5.417, 9.122], [6.744, 1.052, 14.843], [2.116, 4.703, 10.042], [1.66, 1.571, 20.548], [8.928, 5.762, 16.484], [5.484, 10.256, 18.781], [1.662, 1.415, 24.024], [1.67, 5.05, 20.204], [1.522, 8.277, 17.837], [3.411, 7.814, 24.456], [3.411, 10.621, 24.396], [6.91, 10.623, 24.404], [6.913, 2.564, 24.455], [3.412, 5.372, 24.402], [9.121, 3.498, 18.242], [-0.148, 4.2, 20.802], [3.416, 5.591, 19.078], [8.652, 5.418, 22.448], [3.398, 4.225, 20.973], [8.66, 8.139, 22.64], [8.661, 1.417, 24.026], [5.16, 10.666, 22.443], [7.294, 1.61, 19.832], [0.869, 6.823, 20.077], [5.144, 1.552, 19.471], [6.072, 4.337, 14.91], [1.662, 6.666, 24.029], [-0.247, 9.213, 20.787], [4.19, 1.797, 17.644], [8.65, 10.667, 22.442], [1.587, 10.67, 19.245], [6.909, 5.374, 24.41], [5.16, 5.418, 22.447], [5.163, 1.416, 24.028], [1.801, 3.126, 19.231], [5.166, 5.043, 20.28], [3.351, 8.81, 20.703], [3.411, 2.562, 24.454], [-0.088, 4.002, 22.928], [10.272, 4.44, 16.807], [2.876, 6.809, 17.466], [1.659, 5.414, 22.446], [8.901, 9.859, 18.394], [3.413, 9.252, 22.925], [1.662, 2.887, 22.637], [5.162, 8.139, 22.643], [1.659, 10.662, 22.441], [4.746, 5.989, 15.014], [1.496, 8.713, 19.806], [-0.091, 10.621, 24.394], [-0.088, 7.814, 24.454], [6.003, 6.756, 19.847], [3.779, 2.432, 14.615], [-0.088, 9.251, 22.924], [3.948, 5.046, 16.616], [6.912, 4.007, 22.931], [8.567, 10.421, 20.156], [6.913, 7.815, 24.457], [3.412, 4.003, 22.928], [7.052, 4.214, 20.772], [8.714, 3.1, 20.136], [-0.087, 2.562, 24.453], [8.66, 6.668, 24.032], [5.164, 2.889, 22.642], [7.037, 9.152, 20.763], [5.164, 8.595, 19.811], [5.162, 6.667, 24.032], [8.662, 2.891, 22.64], [-0.09, 5.372, 24.399], [3.618, 1.462, 20.645], [3.238, 3.57, 17.782], [4.322, 7.989, 18.095], [1.661, 8.136, 22.639], [1.303, 5.32, 17.731], [6.911, 9.256, 22.928], [4.411, 9.95, 16.186], [4.554, 9.288, 11.249], [8.649, 1.964, 10.752], [6.891, 2.731, 16.701], [6.329, 7.012, 15.154], [0.161, 0.657, 17.183], [8.662, 6.861, 20.172], [3.196, 7.286, 15.5], [3.499, 3.194, 11.738], [0.214, 4.901, 14.668], [7.736, 9.712, 13.012], [0.668, 7.677, 14.742], [5.144, 3.21, 13.179], [6.416, 7.527, 12.278], [5.215, 3.588, 18.891], [9.971, 1.526, 20.356], [7.9, 5.658, 14.557]]}, "notes_on_the_results": {"known_limit": "Where our DFT code holds a lanthanide's 4f shell in the core, it uses pslibrary's PAW files with an added f projector. That projector was set by agreement with VASP, so a repeat in VASP isn't wholly independent. "}, "run_times": ["melt and quench of 2 cells with the learned potential PET-MAD, 64 runs (161 atoms): 2,192 to 5,043 s each on 4 vCPUs (AMD EPYC, Intel Xeon).", "r²SCAN relaxation in our DFT code, 128 runs (161 atoms): 113 to 1,314 s each on 16 vCPUs (AMD EPYC, Intel Xeon).", "HSE06 single point in our DFT code, 4 runs (161 atoms): 537 to 1,134 s each on 16 vCPUs (AMD EPYC, Intel Xeon)."]}